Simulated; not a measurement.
{"formula": "ZnFe2O4", "space_group": "Fd-3m", "property": "the electronic and static permittivities, Born charges and optical vibrations at Γ", "method": {"name": "the dielectric response, starting from the crystal as relaxed in r²SCAN+U (U = 2.5 eV on Fe)", "program": "our DFT code", "run_in": "PBEsol+U", "as_run": ["Perturbation theory here doesn't take r²SCAN+U with spin, so the crystal was relaxed again in PBEsol+U, with a U of 3.5 eV on Fe. Its cell is then 0.4% smaller, and its gap on the k-mesh is 1.22 eV."], "in_general": "Perturbation theory gives the electronic permittivity and Born charges, without dispersion corrections. Where it can't take the ground state's functional, the crystal is relaxed in another. Harmonic vibrations give the ions' part. Against measurements, r²SCAN's electronic permittivity was typically 5% off (HSE06's 2%), at worst 31% high or 66% low, and the top frequency 3%. Across 120 crystals, r²SCAN's static permittivity was typically 4% off below 20, and 21% above. Our DFT code gives the electrons' response and force constants. A repeat uses VASP. Our own scripts take slopes where VASP gives only forces or Berry phases, impose symmetry and sum rules, find the modes, and apply Gonze and Lee's formulas.", "caveats": ["In our tests on other crystals, without a U, PBEsol's electronic permittivity was typically 10% above measurement, and more at narrow gaps."]}, "notes": ["Our DFT code calculated the response to a field and the vibrations at Γ by perturbation theory in PBEsol+U, for the relaxed crystal, in its magnetic order and averaged over that order's domains."], "values": {"electronic_permittivity": 6.33, "static_permittivity": 18.0, "refractive_index": 2.515, "birefringence": 0, "lowest_optical_vibration_at_Γ_in_cm⁻¹": 116, "highest_vibration_at_Γ_without_the_longitudinal_shift_in_cm⁻¹": 638, "highest_vibration_at_Γ_with_the_longitudinal_shift_in_cm⁻¹": 638}, "structure": {"origin_choice": 2, "cell": {"a": 8.449}, "sites": [["Zn", "8a", 0.125, 0.125, 0.125], ["Fe", "16d", 0.5, 0.5, 0.5], ["O", "32e", 0.26, 0.26, 0.26]], "relaxed_in": "r²SCAN+U (U = 2.5 eV on Fe)", "starting_structure": "a measured one from the Crystallography Open Database"}, "notes_on_the_results": {"notes": ["Perturbation theory here doesn't take r²SCAN+U with spin, so the crystal was relaxed again in PBEsol+U, with a U of 3.5 eV on Fe. Its cell is then 0.4% smaller, and its gap on the k-mesh is 1.22 eV. In our tests on other crystals, without a U, PBEsol's electronic permittivity was typically 10% above measurement, and more at narrow gaps.", "Electronic permittivity ε∞, with the ions held: 6.33. Well below the gap and above the vibrations, the mean gives a refractive index of 2.515.", "Born charges in e, as means over directions: Zn +2.42, Fe +3.50 (principal values +2.80, +2.80 and +4.90), O −2.36.", "Static permittivity, with the ions free and the cell held: 18.0. Of the 11.7 that the ions add to the mean, 6.96 comes from the vibration at 308 cm⁻¹ (kinetic energy 53% Fe, 32% O and 15% Zn) and 4.08 from that at 339 cm⁻¹ (48% Fe and 47% O). The polar vibrations' mean frequency, weighted by what each adds and taken over inverse squares, is 323 cm⁻¹.", "Optical vibrations at Γ, without the longitudinal shift, in cm⁻¹: 116 (×3), 161* (×3), 171 (×3), 204 (×2), 308* (×3), 316 (×3), 339* (×3), 341 (×2), 352 (×3), 398, 434 (×3), 461 (×2), 509* (×3), 550 (×3), 620, 638. Those marked * are infrared-active. The lowest one's kinetic energy is 92% Fe, and the highest one's 100% O. With the field that a long polar wave brings, the polar vibrations reach 590 cm⁻¹ at most, so the highest frequency is still the 638 of one that isn't polar."]}, "run_times": {"this_calculation": ["Our DFT code, PBEsol+U single point (28 atoms, 36 k-points, spin-polarised): 45 s on 4 vCPUs (Intel Xeon).", "Our DFT code, PBEsol+U single point (28 atoms, 150 k-points, spin-polarised): 73 s on 16 vCPUs (Intel Xeon).", "Our DFT code, PBEsol+U relaxation (28 atoms, 36 k-points, spin-polarised, 4 steps): 45 s on 16 vCPUs (Intel Xeon).", "Our DFT code, PBEsol+U single point with band energies, 2 runs (28 atoms, 150 k-points, spin-polarised): 2.1 min (bands at 33 k-points) and 3.2 min (bands at 65 k-points) on 16 vCPUs (Intel Xeon).", "Our DFT code, PBEsol+U DFPT Γ-point phonons, permittivity and Born charges with their ground state (28 atoms, 72 k-points, 144-point k-mesh for the field's response in a reduced basis, spin-polarised): 18 min on 32 vCPUs (AMD EPYC).", "Together these used 12 vCPU-hours."]}}